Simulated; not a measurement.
{"formula": "CaLaPt8Ga2", "space_group": "P6/mmm", "property": "optical response and colour of a metal", "method": {"name": "r²SCAN", "program": "dft", "known_error": "In our tests on 21 metals, its reflectance near 633 nm missed the measured one by 4 percentage points in the median, but by 19 to 28 in copper, TiN and AuAl₂, and in an earlier test by 38 in VN."}, "notes": ["The spectrum is that of independent particles, without local fields or spin–orbit coupling. The free electrons' damping isn't calculated, but taken as 0.1 eV. The transitions between bands are smeared by 0.1 eV, and their lifetimes, which would smooth peaks and dips, are left out.", "A reflectance is a flat surface's at normal incidence, and the colour is that of its mirror reflection in daylight. They and ε are means over polarisations. The film is free-standing and has that mean ε, and the sunlight is AM1.5G. The sphere is far smaller than the wavelength, and a value for a range is a mean over photon energy.", "r²SCAN misplaces the f levels of La, so the transitions from or to them are unreliable.", "The lowest plasmon is taken as the first energy at which ε₁ rises through zero with an ε₂ under 2, or under 5 if that zero is sharp. The strongest peak of energy loss can lie far higher. Over 8 eV ε₁ often grazes zero, so the plasmon can be many eV wide, and another zero could have counted. Its energy hasn't been tested against measurement."], "values": {"unscreened_plasma_energy_of_free_electrons_eV": 3.81, "least_unscreened_plasma_energy_over_polarisations_eV": 3.43, "polarisation_of_plasmon_and_onset": "along c", "lowest_plasmon_eV": 22.51, "interband_onset_eV": null, "reflectance_percent": {"450 nm": 58, "550 nm": 57, "633 nm": 63, "650 nm": 64}, "permittivity_at_633_nm": {"ε1": -6.9, "ε2": 21}, "interband_ε2": {"0.5 eV": 47, "0.75 eV": 39, "1 eV": 36, "1.25 eV": 51, "1.5 eV": 42, "2 eV": 20, "3 eV": 13, "5 eV": 5.8}, "plasmonic_quality_−ε1/ε2_at_633_nm": 0.33, "colour_CIELAB": {"L*": 81, "a*": 3, "b*": 1, "C*": 3}, "sunlight_absorbed_by_an_opaque_piece_percent": 38, "daylight_through_a_10_nm_film_percent": 23, "width_of_hyperbolic_range_eV": 0.0, "absorption_of_a_small_sphere_in_water_um2_per_um3": {"400 to 700 nm": 15, "700 to 1350 nm": 3.3}, "mean_interband_ε2_from_800_to_2500_nm": 42}, "structure": {"cell": {"a": 5.497, "c": 8.367}, "sites": [["Ca", "1a", 0, 0, 0], ["La", "1b", 0, 0, 0.5], ["Pt", "2d", "1/3", "2/3", 0.5], ["Pt", "6i", 0.5, 0, 0.2332], ["Ga", "2c", "1/3", "2/3", 0]], "relaxed_in": "r²SCAN", "starting_structure": "a guess, made by putting other elements into another crystal's structure, and relaxing or resizing it with learned potentials"}, "ground_state": {"method": "r²SCAN", "program": "dft", "energy_above_hull_meV_per_atom": 3, "magnetic_order": "none"}, "notes_on_the_results": {"notes": ["The free electrons' plasma energy is 3.81 eV (3.4 across c and 4.5 along c). The plasmon is given for light polarised along c, where the crystal conducts best. That polarisation's ε₁ first rises through zero at 0.70 eV, but with an ε₂ of 68 that is too damped to count as a plasmon. The lowest zero that is sharp, or has little loss, is the plasmon at 22.51 eV.", "Up to 8 eV, the mean ε₂ of the transitions between bands has a local peak of 51 at 1.2 eV. For light polarised along c, the ε₂ of the transitions between bands is already over 1 at 0.3 eV, the lowest energy that is looked at, so no onset is given. A clear window, in which it stays under 1 just above the plasmon, is looked for only where the plasmon lies under 5 eV.", "At 633 nm, by axis, ε is −2.1 + 22i across c and −17 + 17i along c. Depending on the polarisation, it reflects 57% across c and 73% along c, a contrast of 16 points.", "The absorption of a small sphere of it in water has no strong, clear peak between 0.5 and 5 eV, but rises to 68 μm² per μm³ by 5 eV. The sphere's plasmon needs ε₁ near −3.5 and a small ε₂.", "From 4.84 eV to 6.53 eV, ε₁ is negative for one polarisation and positive for another, and that is the widest of several such stretches. But to count as hyperbolic it has to be larger in size than ε₂ in both, and no such range is 0.05 eV wide. Within that stretch it comes nearest at 6.09 eV, where ε is 0.67 + 5.8i across c and −0.60 + 5.3i along c."]}, "run_times": {"this_property": ["r²SCAN single point with independent-particle optics (12 atoms, 384 k-points, 219 bands, k·p interpolation between the k-points): 3.0 min on 4 vCPUs (AMD EPYC)."]}}